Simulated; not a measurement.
{"step": "C–H + H₂O → C–OH + H₂", "site": "a dangling bond on C, backed by three Si", "place": "0.8 Å into the 4H-SiC from interface 2, the C face, (000-1), of 4H-SiC under SiO₂", "stack": "SiO₂ on the polar faces of 4H-SiC", "series": ["a molecule that takes the H off one passivated site (at H187, a dangling bond on C, backed by three Si) in a stack of SiO₂ on the polar faces of 4H-SiC, by the molecule", "the step X–H + H₂O → X–OH + H₂ (X is the site's own atom), at the dangling bonds in a stack of SiO₂ on the polar faces of 4H-SiC"], "model": "The clean cell has 282 atoms and is 11.1 × 11.1 Å in the plane. It repeats 15 Å of 4H-SiC and 11 Å of amorphous SiO₂, with no vacuum. In the plane the 4H-SiC has r²SCAN's lattice constant (a = 3.078 Å). The film is one small, fully bonded network of about 2.2 g/cm³, which stands in for the glass. Interface 1 has 11 Si–O bonds to the film, with one C adatom on three Si. Interface 2 has eight C–Si and three C–O bonds to the film. The cell is one of 48 networks that were annealed by switching bonds under a model of springs, with eight H atoms on chosen sorts of site. The learned potential PET-MAD relaxed the lowest, and r²SCAN chose among eight for a low energy, a clean gap, a small field in the channel and a usual density. The cell was aged until 47 anneals and pushes with PET-MAD proposed nothing that r²SCAN put 0.01 eV lower. r²SCAN then relaxed its atoms and its period. A real interface has many local structures, and this is only one.", "method": "Plane-wave PAW DFT in our DFT code, with waves that fade out about a cutoff of 510 eV and end at 561, the one k-point (¼, ¼, ¼) and 0.01 eV of Gaussian smearing. A model of springs sketched routes for this step, with its possible partners and the sides from which they meet. A learned potential followed those, and proposed 3 routes. The meta-GGA r²SCAN took a single point at each one's top, and relaxed the ends of the lowest 2, with all atoms free in a fixed lattice. It ran a climbing-image nudged elastic band of five inner images on 2 of them, and the one with about the lowest top is given, with a preference for the named bonds and for low ends. The screened hybrid HSE06 then relaxed that route's ends and band again. The values in the double range-separated hybrid HISS are single points on HSE06's structures. The values in r²SCAN+rVV10 and the GGA RPBE are single points on r²SCAN's structures. The periodic images of each stage's fitted dipole are removed by this study's own model of layered dielectrics. Every functional's start, top and end were solved with a search for lower electronic states. This is one step at one site of one model, and another mechanism can be lower. The energies have no vibrations, tunnelling or temperature.", "known_errors": "Against 10 measured activation energies of H₂'s reaction with dangling bonds and of the H's loss, with zero-point terms, HSE06 was 0.35 eV off on average (16% of their size). That missed our marks, but beat predicting no change between like cases. The others' mean misses were: HISS 0.36 eV (17%), r²SCAN 0.39 eV (18%). At the Si and Ge of a channel, its barriers counted from H₂ in the gas were on average 0.33 eV too low (21%), and its energies to free an H atom 0.48 eV too high (18%). Some of the measured barriers count from H₂ dissolved in the oxide, which could move that first error by 0.1 eV (6%) either way. Those are all in Si, SiGe, SiC or SiO₂, and no other material's, passivant's or step's energy was checked. In 162 cases drawn at random, a wider search from another seed found a top over 0.1 eV lower in r²SCAN for 11, by up to 1.05 eV (65% of its barrier). In 124 cases, VASP's r²SCAN barrier on the same structures differed by 0.01 eV on average (0.9%).", "notes": ["In HSE06 the program warned that an end may lie above its minimum, which would make the barrier from it too low.", "In HSE06 the path passes a well of at least 1.32 eV, so it is more than one step, and only one of its tops was climbed.", "In HSE06 the path dips at least 1.32 eV under its end on that side of the top, so the barrier from that dip is higher."], "conventions": "The reaction energy is the end's less the start's. Each is this route's own local minimum, with the reactants or the products side by side, and their lowest form can lie well under it. Atoms keep their numbers in the clean stack, but for added ones and the site's own H, which follow those, and z runs across the layers. Each near atom is given in one periodic image, so a bond may cross the cell's edge. An IAO charge is an atom's charge in our DFT code's intrinsic atomic orbitals.", "bonds_in_HSE06": {"broken": ["C2–H283", "O284–H286"], "formed": ["C2–O284", "H283–H286"]}, "barrier_eV": {"HSE06": 4.32, "HISS": 4.67, "r²SCAN": 4.09, "r²SCAN+rVV10": 4.06, "RPBE": 3.83}, "reverse_barrier_eV": {"HSE06": 1.99, "HISS": 2.22, "r²SCAN": 1.81, "r²SCAN+rVV10": 1.8, "RPBE": 1.72}, "reaction_energy_eV": {"HSE06": 2.33, "HISS": 2.45, "r²SCAN": 2.29, "r²SCAN+rVV10": 2.26, "RPBE": 2.11}, "eV over the neutral passivated site alone and H₂O in the gas": {"start": {"HSE06": 1.14, "HISS": 1.01, "r²SCAN": 0.96, "r²SCAN+rVV10": 0.73, "RPBE": 1.83}, "top": {"HSE06": 5.46, "HISS": 5.68, "r²SCAN": 5.05, "r²SCAN+rVV10": 4.79, "RPBE": 5.66}, "end": {"HSE06": 3.47, "HISS": 3.46, "r²SCAN": 3.25, "r²SCAN+rVV10": 2.99, "RPBE": 3.94}}, "agreement_of_the_functionals": {"spread_of_the_barrier": "0.84 eV, or 19% of HSE06's barrier", "all_give_the_reaction_energy_one_sign": true}, "paths": {"HSE06": {"distance_along_it_angstrom": [0.0, 3.48, 6.35, 10.33, 11.61, 13.72, 19.49], "uncorrected_energy_eV": [0.0, 4.32, 2.23, 1.1, 1.01, 1.01, 2.32], "lengths_angstrom": {"C2–H283": [1.1, 1.91, 3.28, 5.56, 4.93, 5.36, 2.64], "C2–O284": [2.72, 2.02, 1.43, 1.44, 1.44, 1.44, 1.44], "H283–H286": [2.3, 1.75, 0.74, 0.74, 0.74, 0.74, 0.74], "O284–H286": [0.96, 0.97, 2.35, 3.69, 4.43, 3.9, 2.24]}}, "r²SCAN": {"distance_along_it_angstrom": [0.0, 1.9, 3.54, 5.29, 7.64, 9.09, 11.16], "uncorrected_energy_eV": [0.0, 0.11, 0.01, 0.14, 4.09, 2.73, 2.28], "lengths_angstrom": {"C2–H283": [1.11, 1.11, 1.11, 1.1, 1.97, 2.36, 2.64], "C2–O284": [2.86, 2.94, 2.93, 2.69, 2.05, 1.46, 1.45], "H283–H286": [2.26, 2.2, 2.29, 2.27, 1.77, 0.74, 0.74], "O284–H286": [0.96, 0.96, 0.96, 0.96, 0.98, 1.8, 2.23]}}}, "hydrogen's_vibrations_in_r²SCAN": {"moving_atoms_with_all_others_held": ["H283", "H286"], "harmonic_modes_per_cm": {"start": [589, 1019, 1052, 1199, 2723, 3614], "top": [638, 890, 975, 1183, 1794, 3382], "end": [389, 519, 579, 917, 1164, 4327]}, "note": "The top's unstable mode needs atoms that are held here, so it isn't among these, and the top's zero-point term keeps a mode too many.", "zero_point_energy_to_add_eV": {"barrier": {"H": -0.083, "D": -0.058}, "reverse_barrier": {"H": 0.06, "D": 0.042}, "reaction_energy": {"H": -0.143, "D": -0.101}}}, "rates": {"about": "Estimates as (kT/h) exp(−barrier/kT), with any zero-point term above, and with no entropy or tunnelling. They are for atoms that already lie as at that end, so the supply of a reactant isn't in them. A barrier under 0.15 eV has none, nor has a path with no top between its ends, or an end that is held or that lies over a dip. The isotope ratio is from the harmonic partition functions of the modes above. An error of 0.1 eV is a factor of 18 at 125 °C, and of 6 at 400 °C.", "forward at 125 °C": {"log10_per_second": {"HSE06": -40.7, "HISS": -45.1, "r²SCAN": -37.8, "r²SCAN+rVV10": -37.4, "RPBE": -34.5}, "spread_in_decades": 10.6, "rate_over_that_with_D_for_every_moving_H": 2.0}, "forward at 400 °C": {"log10_per_second": {"HSE06": -18.6, "HISS": -21.2, "r²SCAN": -16.9, "r²SCAN+rVV10": -16.6, "RPBE": -14.9}, "spread_in_decades": 6.3, "rate_over_that_with_D_for_every_moving_H": 1.4}, "reverse at 125 °C": {"log10_per_second": {"r²SCAN": -10.8, "r²SCAN+rVV10": -10.6, "RPBE": -9.6}, "spread_in_decades": 1.2, "rate_over_that_with_D_for_every_moving_H": 0.8}, "reverse at 400 °C": {"log10_per_second": {"r²SCAN": -0.9, "r²SCAN+rVV10": -0.8, "RPBE": -0.2}, "spread_in_decades": 0.7, "rate_over_that_with_D_for_every_moving_H": 1.0}}, "electrons_in_HSE06": {"gap of 4H-SiC, eV": 3.13, "start": {"iao_charges": {"H283": 0.24, "O284": -0.77, "H285": 0.39, "H286": 0.38, "C2": -1.04}}, "top": {"iao_charges": {"H283": -0.21, "O284": -0.61, "H285": 0.39, "H286": 0.4, "C2": -0.63}, "localised orbitals over the valence edge of 4H-SiC": [{"eV": 0.6, "spin": "both", "filling": 1.0, "largest_shares": {"H283": 0.27, "C2": 0.12, "C34": 0.1, "O284": 0.07}}, {"eV": 2.96, "spin": "both", "filling": 0.0, "largest_shares": {"C2": 0.4, "O284": 0.11, "H283": 0.08}}]}, "end": {"iao_charges": {"H283": 0.07, "O284": -0.56, "H285": 0.39, "H286": -0.04, "C2": -0.59}}}, "ends_in_HSE06": {"start": [{"atom": "H283", "bonds_angstrom": {"C2": 1.104}}, {"atom": "O284", "bonds_angstrom": {"H285": 0.957, "H286": 0.959}, "bond_angles_degrees": [107.2]}, {"atom": "H285", "bonds_angstrom": {"O284": 0.957}}, {"atom": "H286", "bonds_angstrom": {"O284": 0.959}}, {"atom": "C2", "bonds_angstrom": {"H283": 1.104, "Si17": 1.842, "Si16": 1.845, "Si19": 1.854}, "bond_angles_degrees": [104.2, 105.7, 106.7, 110.9, 113.5, 114.8]}], "end": [{"atom": "H283", "bonds_angstrom": {"H286": 0.743}}, {"atom": "O284", "bonds_angstrom": {"H285": 0.962, "C2": 1.435}, "bond_angles_degrees": [113.4]}, {"atom": "H285", "bonds_angstrom": {"O284": 0.962}}, {"atom": "H286", "bonds_angstrom": {"H283": 0.743}}, {"atom": "C2", "bonds_angstrom": {"O284": 1.435, "Si17": 1.877, "Si16": 1.881, "Si19": 1.91}, "bond_angles_degrees": [88.7, 108.5, 110.4, 111.7, 113.3, 122.0]}]}, "near_atoms_in_HSE06_angstrom": {"start": {"H286": [-0.6, 0.89, -0.92], "O284": [0.05, 0.45, -0.36], "H285": [0.43, -0.26, -0.88], "H283": [-0.15, 0.24, 1.25], "O266": [1.68, -1.37, -0.17], "C2": [-0.08, 0.23, 2.35], "O251": [-0.7, -2.52, -0.16], "Si206": [0.8, -2.58, 0.43], "O260": [-0.83, 1.75, -2.24], "Si213": [3.0, -0.55, 0.26], "O246": [-2.57, -0.76, -0.22], "O275": [1.43, 2.84, -1.12], "Si19": [1.66, 0.76, 2.73], "Si198": [-2.18, -2.21, 0.39], "Si16": [-0.5, -1.48, 2.9], "O255": [2.88, 0.93, -0.31], "O256": [-1.27, 2.93, 0.8], "Si212": [0.53, 2.67, -2.45], "Si195": [2.48, 2.42, 0.06], "C11": [0.79, -2.67, 2.26], "Si17": [-1.36, 1.44, 2.9], "C1": [-2.21, -2.02, 2.25], "Si216": [-1.71, 0.99, -3.37], "O242": [-3.4, 1.71, -0.39], "C7": [2.08, 2.5, 1.97], "O223": [-2.7, -0.16, -2.84], "C13": [-3.04, 0.92, 2.28], "C3": [-1.0, 3.16, 2.21], "C31": [-0.5, -1.47, 4.77], "C34": [1.66, 0.77, 4.66], "C32": [-1.35, 1.48, 4.77]}, "top, those over 0.1 Å from the start": {"H286": [0.0, 0.0, 0.0], "O284": [-0.76, 0.37, 0.49], "H285": [-0.71, 1.34, 0.35], "H283": [1.2, 0.72, 1.06], "O266": [1.48, -1.16, -0.19], "Si206": [0.75, -2.5, 0.37], "O260": [-0.73, 1.48, -2.08], "O246": [-2.86, -0.88, -0.29], "O275": [1.38, 2.67, -1.0], "Si19": [1.66, 0.81, 2.58], "O255": [3.12, 0.97, -0.29], "Si212": [0.52, 2.5, -2.37], "Si216": [-1.66, 0.87, -3.28], "O223": [-2.7, -0.27, -2.83]}, "end, those over 0.1 Å from the start": {"H286": [0.61, 1.41, -0.05], "O284": [-0.53, -0.22, 0.98], "H285": [-0.24, 0.36, 0.27], "H283": [0.11, 1.87, 0.24], "O266": [1.56, -1.24, -0.23], "O251": [-0.75, -2.61, -0.21], "Si206": [0.74, -2.49, 0.38], "O260": [-0.63, 1.56, -2.11], "O246": [-2.71, -0.81, -0.27], "O275": [1.6, 2.93, -1.24], "Si195": [2.56, 2.5, 0.02], "Si216": [-1.61, 0.92, -3.26]}}, "other_routes_in_r²SCAN": ["Its top lies 0.18 eV over the given one's."], "run_times": ["r²SCAN relaxation in our DFT code (282 atoms): 48 s on 16 vCPUs (AMD EPYC).", "r²SCAN single point with a search for lower states in our DFT code, 4 runs (282 to 285 atoms): 100 to 685 s each on 16 vCPUs (AMD EPYC, Intel Xeon).", "sketches of the reaction's routes from a model of springs: 6 s on 2 vCPUs (AMD EPYC).", "searches for saddles and their ends with a learned potential, and not DFT (285 atoms): 187 s on one shared H100.", "r²SCAN single point in our DFT code, 3 runs (285 atoms): 35 to 98 s each on 16 vCPUs (AMD EPYC, Intel Xeon).", "r²SCAN relaxation of a reaction's end in our DFT code, 4 runs (285 atoms): 108 to 211 s each on 16 vCPUs (AMD EPYC 9755, Intel Xeon).", "r²SCAN elastic band in our DFT code, 2 runs (285 atoms): 1,553 to 3,558 s each on 16 vCPUs (AMD EPYC, Intel Xeon).", "HSE06 relaxation in our DFT code (282 atoms): 221 s on 16 vCPUs (AMD EPYC).", "HSE06 single point with a search for lower states in our DFT code (282 atoms): 29 s on one H200.", "HSE06 relaxation of a reaction's end in our DFT code, 2 runs (285 atoms): 529 to 586 s each on 16 vCPUs (AMD EPYC, AMD EPYC 9755).", "HSE06 elastic band in our DFT code (285 atoms): 7,245 s on 32 vCPUs (Intel Xeon).", "HSE06 single point with a search for lower states in our DFT code, 3 runs (285 atoms): 30 to 36 s each on one H100.", "HISS single point with a search for lower states in our DFT code, 3 runs (285 atoms): 46 to 70 s each on one H100.", "HISS single point with a search for lower states in our DFT code (282 atoms): 53 s on one H200.", "RPBE single point with a search for lower states in our DFT code, 4 runs (282 to 285 atoms): 92 to 275 s each on 16 vCPUs (AMD EPYC, Intel Xeon).", "r²SCAN+rVV10 single point with a search for lower states in our DFT code, 4 runs (282 to 285 atoms): 80 to 229 s each on 16 vCPUs (AMD EPYC, Intel Xeon).", "r²SCAN displacements of hydrogen in our DFT code, 3 runs (285 atoms): 465 to 780 s each on 16 vCPUs (Intel Xeon, Intel Xeon 6975P-C, Intel Xeon Platinum 8488C)."]}